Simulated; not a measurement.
{"formula": "C16H8Cl2Cu2N4O2", "space_group": "P-1", "property": "Seebeck coefficient against doping and temperature", "of": {"carriers": "electrons"}, "method": {"name": "Boltzmann equation at a constant relaxation time, on r²SCAN's bands with spin–orbit coupling and without rVV10", "program": "The DFT code and BoltzTraP2 26.3.1", "known_error": "In our tests on 18 doped crystals with gaps under 1 eV in r²SCAN, it missed 76 measured coefficients by 24 μV/K in the median, and nine in ten by under 100. Our checks add no k-points between the lines that a note describes, so a value can occasionally be off by several times what they show, above all where many bands cross near an edge, as in a supercell."}, "notes": ["The undoped values hang on the gap, and the coefficient above all on the assumption that electrons and holes have the same relaxation time.", "Each mass is that of one parabolic band with as many electrons and the same conductivity or Seebeck coefficient. Those are of the electrons alone, and count the undoped crystal's own among them.", "The values without an axis are for grains of all orientations side by side. In so low a symmetry the axes are the conductivity's principal ones, which are found anew at each doping and temperature.", "While one sign of carrier conducts, the coefficient depends on how the relaxation time changes with energy, and not on its length. The second set of values has scattering in proportion to the density of states, which in doped crystals missed measurements by more, nearly always falling short, and sometimes had the wrong sign.", "Doping only moves the Fermi level in the static crystal's bands, which is crude at 10²¹ per cm³. Phonon drag and polarons are left out, and whether the crystal can be so doped or so heated isn't calculated.", "The remaining notes are on the crystal's structure and ground state.", "r²SCAN binds monovalent Cu in halides too weakly against divalent Cu and the metal, by 0.3 to 0.5 eV for each Cu atom in our tests against measurement. So it makes the real CuCl, CuBr and CuI unstable, and halides with less Cu too stable.", "r²SCAN+rVV10 puts Cu's and Ag's filled d levels too high, so such a compound's gap is typically 0.6 to 1.1 eV too narrow, and can close."], "caution": "Some of these results are doubtful; see the notes after them.", "structure": {"cell": {"a": 3.638, "b": 9.026, "c": 10.893, "alpha": 77.35, "beta": 90.7, "gamma": 87.39}, "sites": [["Cu", "2i", 0.1448, 0.0665, 0.3527], ["C", "2i", 0.0159, 0.4991, 0.2262], ["C", "2i", 0.0565, 0.3025, 0.6566], ["C", "2i", 0.1021, 0.45, 0.6669], ["C", "2i", 0.1145, 0.7946, 0.2459], ["C", "2i", 0.178, 0.5959, 0.1301], ["C", "2i", 0.3443, 0.984, 0.1179], ["C", "2i", 0.3757, 0.8614, 0.0589], ["C", "2i", 0.4586, 0.1372, 0.0603], ["O", "2i", 0.4056, 0.2485, 0.108], ["N", "2i", 0.1894, 0.9435, 0.2319], ["N", "2i", 0.2271, 0.7414, 0.1413], ["H", "2i", 0.0222, 0.6166, 0.7818], ["H", "2i", 0.1506, 0.2589, 0.5768], ["H", "2i", 0.2356, 0.5286, 0.5934], ["H", "2i", 0.2743, 0.5674, 0.0444], ["Cl", "2i", 0.3544, 0.8259, 0.5786]], "relaxed_in": "r²SCAN+rVV10", "starting_structure": "a measured one from the Crystallography Open Database"}, "values": {"net_doping_per_cm3": [1e+18, 1e+19, 1e+20, 1e+21], "seebeck_coefficient_microvolt_per_K": {"300 K": [-94, -346, -270, -74], "600 K": [95, 84, -25, -95], "900 K": [143, 141, 120, -22]}, "seebeck_coefficient_with_scattering_by_density_of_states_microvolt_per_K": {"300 K": [-72, -319, -241, -61], "600 K": [148, 138, 32, -83], "900 K": [170, 168, 153, 9]}, "seebeck_coefficient_by_axis_microvolt_per_K": {"best conducting": {"300 K": [76, -380, -261, -87], "600 K": [186, 176, 58, -110], "900 K": [195, 193, 177, -1]}, "second": {"300 K": [-423, -315, -293, -62], "600 K": [-250, -249, -220, -73], "900 K": [-174, -173, -165, -73]}, "third": {"300 K": [-18, -274, -227, -35], "600 K": [32, 24, -48, -67], "900 K": [39, 38, 26, -35]}}, "conductivity_over_relaxation_time_1e18_per_ohm_m_s": {"300 K": [0.025, 0.041, 0.31, 2.1], "600 K": [0.44, 0.43, 0.44, 1.4], "900 K": [1.2, 1.2, 1.1, 1.3]}, "conductivity_over_relaxation_time_by_axis_1e18_per_ohm_m_s": {"best conducting": {"300 K": [0.043, 0.065, 0.52, 3.6], "600 K": [0.98, 0.96, 0.88, 2.6], "900 K": [3.0, 2.9, 2.7, 2.5]}, "second": {"300 K": [0.024, 0.046, 0.33, 2.5], "600 K": [0.24, 0.25, 0.37, 1.5], "900 K": [0.44, 0.44, 0.5, 1.0]}, "third": {"300 K": [0.0079, 0.011, 0.079, 0.38], "600 K": [0.081, 0.08, 0.084, 0.23], "900 K": [0.15, 0.15, 0.15, 0.19]}}, "undoped_seebeck_coefficient_microvolt_per_K": {"300 K": -39, "600 K": 97, "900 K": 143}, "undoped_seebeck_coefficient_with_scattering_by_density_of_states_microvolt_per_K": {"300 K": -17, "600 K": 149, "900 K": 170}, "undoped_seebeck_coefficient_by_axis_microvolt_per_K": {"best conducting": {"300 K": 146, "600 K": 187, "900 K": 195}, "second": {"300 K": -435, "600 K": -251, "900 K": -174}, "third": {"300 K": 26, "600 K": 32, "900 K": 39}}, "undoped_conductivity_over_relaxation_time_1e18_per_ohm_m_s": {"300 K": 0.024, "600 K": 0.44, "900 K": 1.2}, "undoped_conductivity_over_relaxation_time_by_axis_1e18_per_ohm_m_s": {"best conducting": {"300 K": 0.043, "600 K": 0.99, "900 K": 3.0}, "second": {"300 K": 0.022, "600 K": 0.24, "900 K": 0.44}, "third": {"300 K": 0.0079, "600 K": 0.081, "900 K": 0.15}}, "undoped_carriers_of_each_sign_per_cm3": {"300 K": 4.3e+18, "600 K": 9.9e+19, "900 K": 3.1e+20}, "fermi_level_above_the_conduction_band_bottom_eV": {"300 K": [-0.11, -0.09, -0.03, 0.05], "600 K": [-0.11, -0.11, -0.09, 0.03], "900 K": [-0.11, -0.11, -0.1, 0.0]}, "conductivity_mass_in_electron_masses": {"300 K": [8.8, 8.8, 9.2, 13], "600 K": [15, 15, 16, 20], "900 K": [24, 24, 24, 29]}, "seebeck_mass_in_electron_masses": {"300 K": [3.9, 3.9, 3.8, 2.6], "600 K": [2.6, 2.6, 2.6, 1.9], "900 K": [1.8, 1.8, 1.8, 1.4]}, "highest_power_factor_over_relaxation_time_1e10_W_per_m_K2_s": {"300 K": 2.7, "600 K": 1.6, "900 K": 0.062}, "doping_at_that_power_factor_per_cm3": {"300 K": 3e+20, "600 K": 6e+20, "900 K": 1e+21}, "seebeck_coefficient_at_that_power_factor_microvolt_per_K": {"300 K": -189, "600 K": -126, "900 K": -22}, "gap_of_these_bands_eV": 0.25}, "ground_state": {"method": "r²SCAN+rVV10", "program": "dft", "energy_above_hull_meV_per_atom": 234, "magnetic_order": "none"}, "notes_on_the_results": {"notes": ["The undoped crystal's own electrons and holes change the coefficient by 10 μV/K or more up to 10¹⁹ per cm³ at 300 K, up to 10²⁰ at 600 K and up to 10²¹ at 900 K, and the second set's often at heavier doping and lower temperature too. Those values, of which some even have their sign reversed, hang on the gap, and on giving electrons and holes the same relaxation time. r²SCAN usually makes a gap too narrow. HSE06 gives these bands a gap of 0.80 eV.", "The electrons are so heavy that they may hop rather than move in bands, which the calculation assumes.", "The bands have a gap of 0.25 eV, against a gap of 0.26 eV without spin–orbit coupling.", "Within 0.3 eV of their bottom, the conduction bands have minima at the zone-boundary point k = (0.5, 0, −0.5) (one valley). Here k is in the reciprocal axes of the conventional cell. Valleys with a barrier of under 15 meV between them count as one. Where two bands cross, the interpolation can make the crossing look like a valley.", "The sums count the calculated bands' states within 1.2 eV of the band edges, with BoltzTraP2's limit on the Fermi function's argument (fd._FD_XMAX) set to 60. For the second set, our script finds the mean squared velocity at each energy in bins of 0.005 meV, on up to eight randomly shifted k-meshes.", "BoltzTraP2 interpolated the bands from 242 k-points that symmetry leaves distinct, and misses further points near the edges by about 1 meV. The crystal's lattice planes lie up to 10.6 Å apart, so each k-point near a band edge was put on a line of 12 across the zone, at right angles to those planes. As a check, the sums were repeated with lines of half as many, and with a Fourier series that is smoother from one line to the next, and on a coarser mesh of the interpolated bands, each time with other random shifts. That changes the given tables of Seebeck coefficients and conductivities by 2% or less, with a coefficient's size taken as at least 86 μV/K and at most 500.", "The highest power factor is sought among the dopings of 10¹⁷ to 10²¹ per cm³ that give the coefficient the carriers' own sign, and leave the Fermi level within 0.5 eV of the gap. At 900 K it is still rising at one of those limits. At 900 K its coefficient is under 100 μV/K in size, so the carriers' own conduction of heat would leave a poor thermoelectric.", "The remaining notes are on the crystal's structure and ground state.", "Its volume ends 5% smaller than in the measured structure from which it began. The calculation leaves out thermal and zero-point expansion."]}, "run_times": {"this_property": ["r²SCAN single point, 2 runs (34 atoms): 9 s (32 k-points) and 19 s (120 k-points) on 16 vCPUs (AMD EPYC).", "r²SCAN single point with band energies, 2 runs (34 atoms, 72 k-points): 13 s (bands at 29 k-points) and 27 s (bands at 193 k-points) on 16 vCPUs (AMD EPYC).", "r²SCAN+SOC single point with band energies, 2 runs (34 atoms, 60 k-points): 62 s (bands at 40 k-points) and 78 s (bands at 61 k-points) on 16 vCPUs (Intel Xeon).", "r²SCAN+SOC single point with band energies (34 atoms, 60 k-points, bands at 187 k-points): 99 s on 16 vCPUs (Intel Xeon).", "BoltzTraP2, band interpolation and Boltzmann transport, 4 runs (34 atoms, 11 bands): from 8 s (122 irreducible k-points) to 29 s (242 irreducible k-points) on 4 vCPUs (AMD EPYC), summing to 62 s.", "BoltzTraP2, band interpolation and search for valleys (34 atoms, 11 bands, 61 irreducible k-points): 2 s on 4 vCPUs (Intel Xeon).", "Together these used 86 vCPU-minutes."]}}